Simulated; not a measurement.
{"formula": "Na3NpO4(OH)2", "space_group": "Fdd2", "property": "Seebeck coefficient against doping and temperature", "of": {"carriers": "electrons"}, "method": {"name": "Boltzmann equation at a constant relaxation time, on HSE06's bands with spin–orbit coupling, as our own script fitted them to its levels and r²SCAN's", "program": "The DFT code and BoltzTraP2 26.3.1", "known_error": "In our only tests with gaps over 1 eV in r²SCAN, on three oxides and TiCoSb, whose gaps reach 2.2 eV, it fell short of all 14 measured coefficients, typically by a third. Our checks add no k-points between the lines that a note describes, so a value can occasionally be off by several times what they show, above all where many bands cross near an edge, as in a supercell."}, "notes": ["Each mass is that of one parabolic band with as many electrons and the same conductivity or Seebeck coefficient.", "The values without an axis are for grains of all orientations side by side.", "While one sign of carrier conducts, the coefficient depends on how the relaxation time changes with energy, and not on its length. The second set of values has scattering in proportion to the density of states, which in doped crystals missed measurements by more, nearly always falling short, and sometimes had the wrong sign.", "Doping only moves the Fermi level in the static crystal's bands, which is crude at 10²¹ per cm³. Phonon drag and polarons are left out, and whether the crystal can be so doped or so heated isn't calculated.", "The remaining notes are on the crystal's structure and ground state.", "Where empty 5f levels set the gap, that in r²SCAN can be far narrower than a hybrid functional's, and we haven't tested it against measurement.", "With spin–orbit coupling a gap in r²SCAN is usually too narrow, so it needn't be nearer the real one than the gap without."], "caution": "Some of these results are doubtful; see the notes after them.", "structure": {"cell": {"a": 5.927, "b": 20.072, "c": 10.211}, "sites": [["Na", "8a", 0, 0, 0], ["Na", "16b", 0.0042, 0.0911, 0.3422], ["Np", "8a", 0, 0, 0.6656], ["O", "16b", 0.0579, 0.3205, 0.402], ["O", "16b", 0.1054, 0.3027, 0.7851], ["O", "16b", 0.1094, 0.3022, 0.0482], ["H", "16b", 0.0065, 0.3624, 0.3651]], "relaxed_in": "r²SCAN", "starting_structure": "a measured one from the Crystallography Open Database"}, "values": {"net_doping_per_cm3": [1e+18, 1e+19, 1e+20, 1e+21], "seebeck_coefficient_microvolt_per_K": {"300 K": [-812, -614, -414, -210], "600 K": [-815, -617, -418, -213], "900 K": [-817, -619, -420, -215]}, "seebeck_coefficient_with_scattering_by_density_of_states_microvolt_per_K": {"300 K": [-801, -602, -404, -200], "600 K": [-811, -612, -413, -209], "900 K": [-817, -618, -419, -216]}, "seebeck_coefficient_by_axis_microvolt_per_K": {"a": {"300 K": [-806, -607, -408, -204], "600 K": [-812, -613, -414, -210], "900 K": [-815, -617, -418, -214]}, "b": {"300 K": [-817, -618, -419, -215], "600 K": [-818, -619, -420, -216], "900 K": [-819, -620, -421, -217]}, "c": {"300 K": [-814, -615, -416, -212], "600 K": [-816, -618, -419, -215], "900 K": [-818, -619, -420, -216]}}, "conductivity_over_relaxation_time_1e18_per_ohm_m_s": {"300 K": [7.8e-05, 0.00078, 0.0078, 0.072], "600 K": [3.9e-05, 0.00039, 0.0039, 0.036], "900 K": [2.6e-05, 0.00026, 0.0026, 0.024]}, "conductivity_over_relaxation_time_by_axis_1e18_per_ohm_m_s": {"a": {"300 K": [7.9e-05, 0.00079, 0.0078, 0.072], "600 K": [3.8e-05, 0.00038, 0.0037, 0.035], "900 K": [2.5e-05, 0.00025, 0.0025, 0.023]}, "b": {"300 K": [7.3e-05, 0.00073, 0.0072, 0.067], "600 K": [3.7e-05, 0.00037, 0.0037, 0.034], "900 K": [2.5e-05, 0.00025, 0.0025, 0.023]}, "c": {"300 K": [8.3e-05, 0.00083, 0.0083, 0.077], "600 K": [4.2e-05, 0.00042, 0.0042, 0.039], "900 K": [2.8e-05, 0.00028, 0.0028, 0.026]}}, "fermi_level_above_the_conduction_band_bottom_eV": {"300 K": [-0.22, -0.17, -0.11, -0.04], "600 K": [-0.47, -0.35, -0.23, -0.11], "900 K": [-0.71, -0.54, -0.36, -0.17]}, "conductivity_mass_in_electron_masses": {"300 K": [360, 360, 360, 390], "600 K": [720, 720, 730, 790], "900 K": [1100, 1100, 1100, 1200]}, "seebeck_mass_in_electron_masses": {"300 K": [12, 12, 12, 10], "600 K": [6.0, 6.0, 6.0, 5.4], "900 K": [4.1, 4.1, 4.0, 3.7]}, "highest_power_factor_over_relaxation_time_1e10_W_per_m_K2_s": {"300 K": 0.32, "600 K": 0.16, "900 K": 0.11}, "doping_at_that_power_factor_per_cm3": {"300 K": 1e+21, "600 K": 1e+21, "900 K": 1e+21}, "seebeck_coefficient_at_that_power_factor_microvolt_per_K": {"300 K": -210, "600 K": -213, "900 K": -215}, "gap_of_these_bands_eV": 3.14}, "ground_state": {"method": "r²SCAN", "program": "dft", "energy_above_hull_meV_per_atom": 5, "magnetic_order": "none"}, "notes_on_the_results": {"notes": ["The electrons are so heavy that they may hop rather than move in bands, which the calculation assumes.", "The bands are r²SCAN's, corrected by a fit to HSE06's own levels at 36 k-points. Near the edges the fit misses a point that is left out of it by about 5 meV, on average.", "The bands have a gap of 3.14 eV, against a gap of 1.36 eV in r²SCAN with spin–orbit coupling. HSE06 places f bands only roughly, so these results would be unreliable if the narrow f bands of Np lay near a band edge, which this calculation doesn't tell.", "Within 0.3 eV of their bottom, the conduction bands have minima at the zone-boundary point k = (0, 1, 1) (one valley) and at the zone-boundary point k = (0, 0, 1) (one valley, 0.01 eV higher). Here k is in the reciprocal axes of the conventional cell. Valleys with a barrier of under 15 meV between them count as one. Where two bands cross, the interpolation can make the crossing look like a valley.", "The electrons are so heavy that their band is probably the f band of Np, so these values are unreliable.", "The sums count the calculated bands' states within 1.2 eV of the band edges, with BoltzTraP2's limit on the Fermi function's argument (fd._FD_XMAX) set to 60. For the second set, our script finds the mean squared velocity at each energy in bins of 0.005 meV, on up to eight randomly shifted k-meshes.", "BoltzTraP2 interpolated the bands from 175 k-points that symmetry leaves distinct, and misses further points near the edges by about 1 meV. The crystal's lattice planes lie up to 10.0 Å apart, so each k-point near a band edge was put on a line of 12 across the zone, at right angles to those planes. As a check, the sums were repeated with lines of half as many, and with a Fourier series that is smoother from one line to the next, each time with other random shifts. That changes the given tables of Seebeck coefficients and conductivities by 5% or less, with a coefficient's size taken as at least 86 μV/K and at most 500.", "The highest power factor is sought among the dopings of 10¹⁷ to 10²¹ per cm³ that give the coefficient the carriers' own sign, and leave the Fermi level within 0.5 eV of the gap. At 300, 600 and 900 K it is still rising at one of those limits."]}, "run_times": {"this_property": ["r²SCAN+SOC single point with band energies, 6 runs (24 atoms, 32 k-points): from 54 s (bands at 6 k-points) to 2.9 min (bands at 64 k-points) on 16 vCPUs, summing to 12 min.", "Gaussian-process model of a hybrid's correction to the bands, 3 runs: 1 to 2 s each on 4 vCPUs (Intel Xeon), summing to 4 s.", "HSE06+SOC single point with band energies, 3 runs (24 atoms, 15 k-points, light settings): from 9.7 min (bands at 9 k-points) to 12 min (bands at 12 k-points) on 32 vCPUs (AMD EPYC), summing to 32 min.", "BoltzTraP2, band interpolation and Boltzmann transport, 3 runs (24 atoms, 32 bands): from 19 s to 32 s (both of those: 175 irreducible k-points) on 4 vCPUs (AMD EPYC), summing to 71 s.", "BoltzTraP2, band interpolation and search for valleys (24 atoms, 32 bands, 52 irreducible k-points): 2 s on 4 vCPUs (AMD EPYC).", "Together these used 20 vCPU-hours."]}}